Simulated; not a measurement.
{"formula": "Cu5As", "space_group": "Cmme", "property": "relaxed structure and formation energy", "method": {"name": "r²SCAN", "program": "dft", "known_error": "On alloys and other crystals with few anions or none in our tests, it missed measured formation enthalpies by 0.05 eV per atom and volumes by 1.5% on average. Its competing phases and elements may have used any of our builds. Put on one zero, their energies agreed within 0.13 meV per atom in nine of ten, but about one magnetic run in fifty ended in another state."}, "notes": ["A learned potential took the relaxation's first steps, and DFT finished it. No distortion of lower symmetry was looked for, except any that an order of spins or orbitals brings, so the crystal may be unstable against one.", "The hull is built from a list of measured and predicted phases of these elements, in the same method. Most of those were relaxed by a learned potential and then loosely by DFT, which in a few left the potential's cell as it was.", "In our tests the cohesive energies of 22 transition metals missed by 0.4 eV per atom on average, and a compound carries its elements' errors in proportion.", "The states at the Fermi level are averaged over about 0.1 eV.", "A label such as Cu1 counts that element's sites, in the structure's order.", "The formation energy is relative to fcc Cu and black As (not its usual form)."], "structure": {"cell": {"a": 5.154, "b": 7.339, "c": 7.831}, "sites": [["Cu", "4a", 0.25, 0, 0], ["Cu", "4g", 0, 0.25, 0.1782], ["Cu", "4g", 0, 0.25, 0.4986], ["Cu", "8l", 0.25, 0, 0.3403], ["As", "4g", 0, 0.25, 0.8311]], "relaxed_in": "r²SCAN", "before_relaxation": {"source": "a calculated one from the Alexandria database", "space_group": "Cmme", "cell": {"a": 5.218, "b": 7.453, "c": 7.893}, "sites": [["Cu", "4a", 0.25, 0, 0], ["Cu", "4g", 0, 0.25, 0.1755], ["Cu", "4g", 0, 0.25, 0.4987], ["Cu", "8l", 0.25, 0, 0.3391], ["As", "4g", 0, 0.25, 0.8301]]}}, "values": {"formation_energy_eV_per_atom": 0.049, "energy_above_hull_meV_per_atom": 51, "cohesive_energy_eV_per_atom": 3.67, "band_gap_eV": 0.0, "states_at_fermi_level_per_eV_per_atom": 0.28, "unenhanced_sommerfeld_coefficient_mJ_per_K2_per_mol_of_atoms": 0.67, "density_g_per_cm3": 8.81, "volume_Å3_per_atom": 12.34, "magnetic_order": "none", "dimensions_of_bonding": 3, "is_polar": false, "nearest_neighbours_Å": {"Cu–Cu": 2.5, "Cu–As": 2.58}, "neighbours": {"Cu1": "8 Cu (2 at 2.58, 4 at 2.64 and 2 at 2.66 Å) and 4 As at 2.60 Å [CuAs₄ tetrahedron, angles 90 to 121°]", "Cu2": "9 Cu (1 at 2.51, 4 at 2.58 and 4 at 2.64 Å) and 3 As (2 at 2.58 and 1 at 2.72 Å)", "Cu3": "11 Cu at 2.51 to 2.58 Å and 1 As at 2.60 Å", "Cu4": "10 Cu at 2.50 to 2.66 Å and 2 As at 2.61 Å", "As": "12 Cu at 2.58 to 2.72 Å [AsCu₁₂ cuboctahedron]"}, "lowest_mixture_of_other_formulas": [{"formula": "Cu", "share_of_atoms": 0.817}, {"formula": "CuAs10", "space_group": "P-1", "share_of_atoms": 0.183, "formation_energy_eV_per_atom": -0.011, "structure_is_by_analogy": true}], "energy_above_that_mixture_meV_per_atom": 51}, "notes_on_the_results": {"notes": ["Through its 1 to 4 As, each Cu shares edges with 0 to 10 Cu, and corners with 11 to 24 Cu (Cu–As–Cu 59 to 180°).", "Another structure of this formula, one from Alexandria in space group Cmmm, lies 17 meV per atom below the crystal. That structure has a formation energy of 0.032 eV per atom and 12.3 Å³ per atom, and is listed with 6 atoms in its primitive cell. On its own mesh of k-points, that structure's gap is zero in r²SCAN.", "No lower state came from starting with parallel spins."]}, "run_times": {"relaxation_and_ground_state": ["The learned potential PET-MAD, first guess at the structure, which DFT may not use (12 atoms): 13 s on 4 vCPUs (Intel Xeon).", "r²SCAN single point, 4 runs (12 atoms): from 13 s (75 k-points, spin-polarised) to 27 s (256 k-points, spin-polarised, light settings) on 4 vCPUs (Intel Xeon), summing to 77 s.", "r²SCAN single point (12 atoms, 640 k-points): 17 s on 16 vCPUs (Intel Xeon).", "r²SCAN relaxation (12 atoms, 288 k-points, 5 steps): 16 s on 16 vCPUs (AMD EPYC).", "r²SCAN single point with band energies (12 atoms, 288 k-points, bands at 262 k-points): 12 s on 16 vCPUs (AMD EPYC).", "Together these used 18 vCPU-minutes."]}}